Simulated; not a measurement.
{"formula": "BaSm2ZnO5", "space_group": "Pnma", "property": "relaxed structure and ground state", "method": {"name": "r²SCAN0", "program": "our DFT code", "in_general": "The crystal is relaxed with density functional theory in our DFT code, a plane-wave PAW code, using r²SCAN0, a hybrid of r²SCAN with a quarter of exact exchange, with spin. DFT starts from a learned potential's guess (PET-MAD or PET-OMat) where that lies near the starting structure, and from the starting structure too where the guess goes far. A few collinear magnetic orders are tried wherever a moment survives, and the relaxation keeps the starting symmetry unless such an order lowers it. All this is at 0 K, for perfectly ordered crystals, without zero-point energy, spin–orbit coupling, a Hubbard U or long-range dispersion forces. Here r²SCAN relaxes each crystal first and searches its magnetic orders. r²SCAN0 then relaxes it again on a coarser k-mesh, and its energy is corrected to the usual mesh by the change that r²SCAN shows between the two. In HSE06, where we tested it, that leaves an error of about 2 meV per atom in an insulator, and up to 20 in a metal. Where both functionals give a crystal no moments and a gap of over 0.15 eV, and r²SCAN shows that the coarser mesh displaces its structure, that is corrected in the same way.", "caveats": ["Holding 4f in the core can leave false steps in formation energy against La and Lu, which keep it in the valence. We haven't measured them in r²SCAN0. A frozen 4f shell overstates the lanthanides' contraction. In our r²SCAN tests against measured cells, insulators' volumes were typically 2% too large with Pr or Nd and 1 to 2% too small with Dy to Tm, against 0.5% too large with Y, La or Lu.", "Our PAW files hold the 4f electrons of Sm in the core, as those of a trivalent ion, so its 4f moments and levels are left out unless a method treats that shell by name."]}, "notes": ["Sm is calculated as trivalent, with its 4f electrons held in the core, so their moment and levels are left out. Its PAW file is pslibrary's, regenerated by Quantum ESPRESSO 7.5's atomic code with an added f projector that was set by agreement with VASP.", "Holding 4f in the core can leave false steps in formation energy against La and Lu, which keep it in the valence. We haven't measured them in r²SCAN0. A frozen 4f shell overstates the lanthanides' contraction. In our r²SCAN tests against measured cells, insulators' volumes were typically 2% too large with Pr or Nd and 1 to 2% too small with Dy to Tm, against 0.5% too large with Y, La or Lu."], "structure": {"cell": {"a": 12.509, "b": 5.782, "c": 7.182}, "sites": [["Ba", "4c", 0.0993, 0.25, 0.0754], ["Sm", "4c", 0.2077, 0.25, 0.6182], ["Sm", "4c", 0.4253, 0.25, 0.8981], ["Zn", "4c", 0.3503, 0.25, 0.309], ["O", "4c", 0.4011, 0.25, 0.5675], ["O", "8d", 0.0659, 0.5065, 0.6684], ["O", "8d", 0.2252, 0.005, 0.3528]], "relaxed_in": "r²SCAN0", "starting_structure": "a measured one from the Crystallography Open Database", "before_relaxation": {"space_group": "Pnma", "cell": {"a": 12.588, "b": 5.812, "c": 7.204}, "sites": [["Ba", "4c", 0.0988, 0.25, 0.0754], ["Sm", "4c", 0.208, 0.25, 0.6186], ["Sm", "4c", 0.425, 0.25, 0.8965], ["Zn", "4c", 0.3501, 0.25, 0.311], ["O", "4c", 0.4004, 0.25, 0.5663], ["O", "8d", 0.0708, 0.5226, 0.6692], ["O", "8d", 0.2174, 0.002, 0.3566]]}}, "values": {"volume_Å3_per_atom": 14.43, "density_g_per_cm3": 7.46, "formation_energy_eV_per_atom": -3.133, "band_gap_eV": 5.65, "least_direct_gap_eV": 5.65, "magnetic_order_without_4f_moments": "none"}, "measured": ["Measured at an unlisted temperature: a = 12.588 Å, b = 5.812 Å and c = 7.204 Å (Kaduk et al., Journal of Research of the National Institute of Standards and Technology, 1999; COD 1521347). The relaxed volume is 1.4% smaller. In the measured cell, the relaxed fractional coordinates put every atom within 0.12 Å of its measured place."], "notes_on_the_results": {"notes": ["Relaxed BaSm₂ZnO₅: space group Pnma, 36 atoms in the primitive cell, 14.43 Å³ per atom, 7.46 g/cm³", "Neighbours: Ba has 11 O at 2.68 to 3.30 Å and 1 Zn at 3.22 Å. Sm1 and Sm2 have 7 O at 2.34 to 2.45 Å and 1 Zn at 2.85 to 3.10 Å. Zn has 5 O (1 at 1.96, 2 at 2.03 and 2 at 2.13 Å) and 2 Sm at 2.85 and 3.10 Å [ZnO₅ square pyramid]. O1 has 1 Zn at 1.96 Å, 2 Sm at 2.39 and 2.45 Å and 3 Ba (1 at 2.68 and 2 at 2.89 Å). O2 and O3 have 1 Zn at 2.03 to 2.13 Å, 3 Sm at 2.34 to 2.41 Å and 2 Ba at 2.91 to 3.30 Å. The shortest Sm–Sm distance is 3.38 Å, Ba–Sm 3.55 Å and Ba–Ba 3.96 Å.", "Formation energy: −3.133 eV per atom, from bcc Ba (space group Im-3m), rhombohedral Sm (space group R-3m, with weak ferrimagnetic 5d moments in r²SCAN0), hcp Zn (space group P6_3/mmc) and O₂ molecules.", "Magnetism: no moments. Sm's 4f moment is left out, since its 4f electrons are held in the core.", "r²SCAN had relaxed the crystal to 14.59 Å³ per atom.", "Band gap (r²SCAN0): 5.65 eV, direct, at Γ. On this structure r²SCAN's gap is 3.56 eV, and direct."]}, "run_times": {"this_calculation": ["The learned potential PET-OMat, first guess at the structure, which DFT may not use (36 atoms): 8 s on 4 vCPUs (Intel Xeon).", "Our DFT code, r²SCAN single point, 2 runs (36 atoms): 11 s (8 k-points) and 28 s (16 k-points, spin-polarised) on 4 vCPUs (AMD EPYC).", "Our DFT code, r²SCAN single point, 2 runs (36 atoms): 12 s (105 k-points) and 13 s (80 k-points) on 16 vCPUs (AMD EPYC).", "Our DFT code, r²SCAN relaxation (36 atoms, 16 k-points, 5 steps): 11 s on 16 vCPUs (AMD EPYC).", "Our DFT code, r²SCAN0 relaxation (36 atoms, 8 k-points, 6 steps): 8.2 min on 16 vCPUs (AMD EPYC).", "Our DFT code, r²SCAN single point with band energies, 3 runs (36 atoms, 16 k-points): from 13 s (bands at 15 k-points) to 30 s (bands at 58 k-points) on 16 vCPUs (AMD EPYC), summing to 56 s.", "Our DFT code, r²SCAN single point with band energies (36 atoms, 16 k-points, bands at 6 k-points): 18 s on 4 vCPUs (AMD EPYC).", "Our DFT code, r²SCAN0 single point with band energies (36 atoms, 18 k-points, bands at 3 k-points): 3.7 min on 16 vCPUs (AMD EPYC).", "Together these used 3.7 vCPU-hours."]}}